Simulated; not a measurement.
{"formula": "K7O2I2Cl", "space_group": "I4/mmm", "property": "relaxed structure and formation energy", "method": {"name": "r²SCAN+rVV10", "program": "dft"}, "notes": ["A learned potential took the relaxation's first steps, and DFT finished it. No distortion of lower symmetry was looked for, except any that an order of spins or orbitals brings, so the crystal may be unstable against one.", "The values with spin–orbit coupling rest on a further run, with no atom moved. All the others leave it out.", "The hull is built from a list of measured and predicted phases of these elements, in the same method. Most of those were relaxed by a learned potential and then loosely by DFT, which in a few left the potential's cell as it was.", "A label such as K1 counts that element's sites, in the structure's order.", "The formation energy is relative to bcc K, O₂ molecules, solid I₂ and Cl₂ molecules.", "Our list of phases has no other structure of this formula, so none was compared.", "The gap in r²SCAN+rVV10 is typically 20 to 30% too narrow, by our tests."], "structure": {"cell": {"a": 5.165, "c": 27.391}, "sites": [["K", "2a", 0, 0, 0], ["K", "4e", 0, 0, 0.1865], ["K", "8g", 0, 0.5, 0.0897], ["O", "4e", 0, 0, 0.0936], ["I", "4e", 0, 0, 0.3163], ["Cl", "2b", 0, 0, 0.5]], "relaxed_in": "r²SCAN+rVV10", "before_relaxation": {"source": "a calculated one from the Alexandria database", "space_group": "I4/mmm", "cell": {"a": 5.289, "c": 28.154}, "sites": [["K", "2a", 0, 0, 0], ["K", "4e", 0, 0, 0.1856], ["K", "8g", 0, 0.5, 0.0908], ["O", "4e", 0, 0, 0.0935], ["I", "4e", 0, 0, 0.3156], ["Cl", "2b", 0, 0, 0.5]]}}, "values": {"formation_energy_eV_per_atom": -1.56, "energy_above_hull_meV_per_atom": 22, "cohesive_energy_eV_per_atom": 2.92, "band_gap_eV": 1.59, "gap_is_direct": true, "least_direct_gap_eV": 1.59, "density_g_per_cm3": 2.7, "volume_Å3_per_atom": 30.45, "magnetic_order": "none", "formation_energy_with_spin_orbit_eV_per_atom": -1.555, "band_gap_with_spin_orbit_eV": 1.58, "least_direct_gap_with_spin_orbit_eV": 1.58, "dimensions_of_bonding": 3, "is_polar": false, "nearest_neighbours_Å": {"K–O": 2.54, "K–I": 3.56, "K–Cl": 3.57}, "neighbours": {"K1": "2 O at 2.56 Å (180° apart), 8 K at 3.57 Å and 4 Cl at 3.65 Å [KO₂Cl₄ octahedron, uneven bonds]", "K2": "1 O at 2.54 Å and 5 I (1 at 3.56 and 4 at 3.65 Å) [KOI₅ octahedron]", "K3": "2 O at 2.58 Å (175° apart), 8 K (2 at 3.57, 4 at 3.65 and 2 at 3.70 Å), 2 Cl at 3.57 Å and 2 I at 3.65 Å [KO₂Cl₂I₂ octahedron, uneven bonds]", "O": "6 K (1 at 2.54, 1 at 2.56 and 4 at 2.58 Å)", "I": "9 K (1 at 3.56 and 8 at 3.65 Å)", "Cl": "12 K (8 at 3.57 and 4 at 3.65 Å)"}, "lowest_mixture_of_other_formulas": [{"formula": "K3OI", "space_group": "Pm-3m", "share_of_atoms": 0.833, "formation_energy_eV_per_atom": -1.441, "structure_is_from": "the Materials Project"}, {"formula": "KCl", "space_group": "Fm-3m", "share_of_atoms": 0.167, "formation_energy_eV_per_atom": -2.288, "structure_is_from": "the Materials Project"}], "energy_above_that_mixture_meV_per_atom": 22}, "notes_on_the_results": {"notes": ["No moments survive from a start with parallel spins.", "The band gap is direct, at Γ."], "on_the_method": {"known_error": "On compounds with a large volume per atom in our tests, it missed measured formation enthalpies by 0.06 eV per atom and volumes by 1.7% on average. Its competing phases and elements may have used any of our builds. Put on one zero, their energies agreed within 0.13 meV per atom in nine of ten, but about one magnetic run in fifty ended in another state."}}, "run_times": {"relaxation_and_ground_state": ["The learned potential PET-MAD, first guess at the structure, which DFT may not use (12 atoms): 12 s on 4 vCPUs (AMD EPYC).", "r²SCAN+rVV10 single point, 2 runs (12 atoms, 25 k-points): 11 s and 15 s (spin-polarised) on 4 vCPUs (Intel Xeon).", "r²SCAN+rVV10 relaxation (12 atoms, 25 k-points, 6 steps): 21 s on 4 vCPUs (Intel Xeon).", "r²SCAN+rVV10 relaxation (12 atoms, 100 k-points, 2 steps): 25 s on 16 vCPUs (Intel Xeon).", "r²SCAN+rVV10 single point with band energies, 4 runs (12 atoms, 25 k-points): from 9 s (bands at 6 k-points) to 20 s (bands at 29 k-points) on 4 vCPUs (Intel Xeon), summing to 55 s.", "r²SCAN+rVV10+SOC single point with band energies (12 atoms, 25 k-points, bands at 8 k-points): 12 s on 16 vCPUs (Intel Xeon).", "Together these used 17 vCPU-minutes."]}}